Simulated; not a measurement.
{"formula": "BaSr3", "space_group": "Pmmm", "property": "electric field gradients and quadrupole couplings", "method": {"name": "r²SCAN", "program": "dft", "known_error": "In our tests on 74 crystals, 83 quadrupole couplings of various elements lay typically 10% from the measured ones, and within 25% four times in five, though small ones can be far off."}, "notes": ["The gradients are for atoms at rest. Vzz is the tensor's principal value of largest size. A coupling is the size of eQVzz/h, for the isotope's tabulated quadrupole moment Q (Stone, IAEA, INDC(NDS)-0833, 2021). A site's number counts its element's sites in the structure's order."], "caution": "Some of these results are doubtful; see the notes after them.", "values": {"sites": {"Ba": {"Vzz_1e21_V_per_m2": 2.09, "asymmetry": 0.03, "Vzz_axis": "along a", "isotope": "137Ba", "quadrupole_coupling_size_MHz": 11.9, "highest_NQR_line_MHz": 5.95}, "Sr1": {"Vzz_1e21_V_per_m2": 0.62, "asymmetry": 0.33, "isotope": "87Sr", "quadrupole_coupling_size_MHz": 4.55, "highest_NQR_line_MHz": 0.752}, "Sr2": {"Vzz_1e21_V_per_m2": -0.43, "asymmetry": 0.13, "isotope": "87Sr", "quadrupole_coupling_size_MHz": 3.14, "highest_NQR_line_MHz": 0.523}}}, "structure": {"cell": {"a": 4.399, "b": 6.103, "c": 8.797}, "sites": [["Ba", "1a", 0, 0, 0], ["Sr", "1c", 0, 0, 0.5], ["Sr", "2t", 0.5, 0.5, 0.2566]], "relaxed_in": "r²SCAN", "starting_structure": "a calculated one from the Alexandria database"}, "ground_state": {"method": "r²SCAN", "program": "dft", "energy_above_hull_meV_per_atom": 22, "magnetic_order": "none"}, "notes_on_the_results": {"notes": ["At Sr1 and Sr2, a coarser mesh of k-points may change the gradient by up to a quarter, or by 0.04 × 10²¹ V/m² where it is small."]}, "run_times": {"this_property": ["r²SCAN single point with electric field gradients, 2 runs (4 atoms): 10 s (1,680 k-points) and 18 s (4,212 k-points) on 16 vCPUs (Intel Xeon)."]}}